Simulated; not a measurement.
{"formula": "Rb2Na2BaBi2", "space_group": "R-3m", "property": "orbital make-up of the electronic states", "method": {"name": "r²SCAN+rVV10, with Löwdin's projections of the states", "program": "our DFT code", "known_error": "In our tests on 61 crystals, our DFT code and VASP agreed within 0.05 eV on a centre and 1 point on a share nine times in ten, but another choice of orbitals often changes a share by 10 to 60% of itself, and typically moves a centre by 0.1 eV, or by 0.3 for an early metal's d and 0.7 for a metal's p."}, "notes": ["Our DFT code projects the states on free atoms' orbitals, made orthogonal by Löwdin's method, and our own script averages over energy, so counts and shares are approximate.", "A shell's centre is the mean energy of the middle 80% of its filled states, over all its element's atoms, and its marks are the means around their 10% and 90% points. Its count includes its share of the bonds, so a formally empty shell has one too.", "Energies are from the valence-band top, and states are counted down to −17 eV. A shell may have gaps between its marks, so its centre is a mean and needn't be a level. Weight in a distant band can pull a mark far out, and the centre too.", "The shares of the highest filled and the lowest empty state are means over any states that are degenerate with them. Those within 0.3 eV can differ, since a flatter band nearby can outweigh that state.", "The empty d shell of Ba is projected on for the shares, and not for the counts.", "The d shell of Ba is wide enough to take in part of the neighbours' states, so its weight in the filled states can be too high.", "These states are calculated without spin–orbit coupling, which would split Ba 5p, Bi 6p and Rb 4p, and could mix or swap the make-up of the band edges.", "The remaining notes are on the crystal's structure and ground state.", "The ground state's two gaps alone don't show whether spin–orbit coupling has inverted the bands.", "Without spin–orbit coupling, the gap in r²SCAN+rVV10 of a compound of Pb, Bi or Po can be far wider than the real one, as it is in PbTe and Bi₂Te₃.", "With spin–orbit coupling a gap in r²SCAN+rVV10 is usually too narrow, unless the bands are inverted, so it needn't be nearer the real one than the gap without."], "caution": "Some of these results are doubtful; see the notes after them.", "values": {"filled_shells": {"Rb 4p": {"electrons_per_atom": 6.0, "centre_eV": -12.47, "lower_mark_eV": -12.7, "upper_mark_eV": -12.3}, "Ba 5p": {"electrons_per_atom": 6.0, "centre_eV": -13.84, "lower_mark_eV": -13.9, "upper_mark_eV": -13.8}, "Bi 6s": {"electrons_per_atom": 1.8, "centre_eV": -9.39, "lower_mark_eV": -9.5, "upper_mark_eV": -9.3}, "Bi 6p": {"electrons_per_atom": 4.8, "centre_eV": -0.85, "lower_mark_eV": -1.7, "upper_mark_eV": -0.2}}, "shares_within_0.3_eV_of_the_valence_band_top_percent": {"Bi 6p": 89, "Ba 5d": 3, "the rest": 8}, "shares_within_0.3_eV_of_the_conduction_band_bottom_percent": {"Bi 6s": 19, "Bi 6p": 15, "Ba 5d": 2, "the rest": 65}, "shares_of_the_highest_filled_state_percent": {"Bi 6p": 96, "the rest": 4}, "shares_of_the_lowest_empty_state_percent": {"Bi 6s": 23, "Bi 6p": 3, "Ba 5d": 1, "the rest": 74}}, "structure": {"cell": {"a": 5.588, "c": 30.134}, "sites": [["Rb", "6c", 0, 0, 0.1336], ["Na", "6c", 0, 0, 0.3887], ["Ba", "3a", 0, 0, 0], ["Bi", "6c", 0, 0, 0.2668]], "relaxed_in": "r²SCAN+rVV10", "starting_structure": "a calculated one from the Alexandria database"}, "ground_state": {"method": "r²SCAN+rVV10", "program": "our DFT code", "energy_above_hull_meV_per_atom": 24, "magnetic_order": "none"}, "notes_on_the_results": {"notes": ["The highest energy at which Rb 4p holds most of the states is −12.27 eV, and the next band begins 2.60 eV above that. The highest energy at which Ba 5p holds most of the states is −13.77 eV, and the next band begins 1.05 eV above that.", "The rest of the states lies in shells that aren't named, such as most elements' outer s, or in no orbital, as between the atoms. At the conduction-band bottom it is so large that the named shells are a poor description. Most metals' empty p shells aren't projected on, so their neighbours' counts and shares take in part of that weight."]}, "run_times": {"this_property": ["Our DFT code, r²SCAN+rVV10 single point with density of states, 2 runs (7 atoms, 6×6×6 k-mesh, 12×12×12 k-mesh for the density of states): 31 to 44 s each on 16 vCPUs (Intel Xeon).", "Of these, the runs added for the analysis of the shells (methods run: r²SCAN+rVV10) used 8.3 vCPU-minutes.", "Of these, the runs added for the analysis of the band edges (methods run: r²SCAN+rVV10) used 12 vCPU-minutes.", "A calculation may also rest on runs that weren't added for it."]}}